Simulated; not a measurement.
{"material": "AlN/In₀.₃₇₅Al₀.₆₂₅N on GaN(0001)", "family": "junctions of wurtzite nitrides and oxides", "design": {"substrate": "GaN", "face": "0001", "first": "AlN", "second": "In0.375Al0.625N"}, "junction": "AlN/In₀.₃₇₅Al₀.₆₂₅N on GaN(0001)", "substrate": "GaN", "face": "0001", "method": "VASP 6.6.1, with our DFT code for larger cells. Each layer is strained to the substrate's lattice and relaxed in r²SCAN+rVV10. Its band edges are HSE06's, plus the shift that spin–orbit coupling gives the valence edge in r²SCAN. A superlattice of the two, relaxed in r²SCAN, lines them up. An alloy's conduction edge is the centre of its lowest unfolded valley. For the second layer, our DFT code then relaxed the small cell and several random ones of 256 atoms in r²SCAN+rVV10, under the same strain, and calculated their levels in HSE06. The random cells' mean edges take the place of the small cell's. They are lined up with that cell by the mean potential at their atoms. The two programs' energies are matched at the small cell's highest filled and lowest empty levels, and our DFT code's unfolded weights are scaled to match VASP's in the small cell. The superlattice, the spin–orbit shift and the structures that are shown are the small cell's.", "check_against_measurements": {"summary": "Against ten measured wurtzite junctions, all with GaN or ZnO as one side, changes in the barrier for holes were worse than predicting none. That comes from ScAlN on GaN, which missed a second-hand value (Jin et al., 2020, as quoted by Lonergan et al., 2026) by 0.79 eV. Our DFT code gives the same barrier within 0.01, and the cause is unchecked. Scandium was left out of these rules after that was seen. The other nine missed by 0.07 on average, where their measured barriers average only 0.11 and none is over 0.25, so they miss the bar too. Of four barriers for electrons, two came out at about half the measured value, and one at over twice it. Larger barriers are unchecked, and the gaps weren't scored.", "properties": {"barrier for electrons": {"bar": "missed, with only four measured junctions against the six needed, which were 0.18 eV off on barriers that average 0.33", "least_change_taken_as_resolved": "0.35 eV"}, "barrier for holes": {"bar": "missed, with an error in a change of 0.25 eV, or 0.09 without one junction with scandium, where predicting no change has 0.17 and the bar is half of that", "least_change_taken_as_resolved": "0.35 eV"}}, "failed": {"barrier for holes, counting one junction with scandium, which was then left out of the family": "an error in a change of 0.25 eV, against a bar of 0.09 and 0.17 for predicting no change"}}, "limits": "The atoms are at rest and the interfaces abrupt. Each layer is taken as coherent and uniform, whether or not it could be grown so. This method's gaps are mostly too small, by up to about 0.3 eV in cubic III–V compounds, 0.5 in cubic II–VI ones and 0.9 in ZnO, so it can close a narrow gap that is really open. On this polar face the layers' polarisation gives them fields. The barriers are the steps at the interfaces, without those. In the second layer, the small cell lines indium up in a chain, which tends to lift and split its top valence levels. That is why the edges are from larger cells. The splitting and the structures that are shown, the superlattice's too, have the chain, and aren't the random alloy's. The random cells' standard errors are only from the scatter between them, and their edges aren't known to have converged with their size. In the second layer, the highest level of some random cells is a tail state with little of Γ's weight, and their band itself lies lower. The line-up is the mean over two cuts of the alloy's cell, of which the first is shown. The check against measurements was made without the larger cells, so it doesn't test that step.", "definition": "A barrier is the step in energy that a carrier meets in passing from the first layer into the second, as the mean of the superlattice's two interfaces. For electrons it is the second layer's conduction edge less the first's, and for holes the first layer's valence edge less the second's.", "barriers_eV": {"HSE06": {"electrons": -1.814, "holes": -0.389}, "HSE06 with spin–orbit coupling": {"electrons": -1.814, "holes": -0.385}}, "alignment_as_calculated": "of type I, with both carriers in the second layer", "fields_along_0001_in_the_superlattices_layers_MV_per_cm": [6.9, -7.9], "first_layer": {"material": "AlN", "cell": "four atoms", "unstrained_a_by_Vegards_law_A": 3.102, "mean_strain_in_plane_percent": 2.58, "strain_along_growth_axis_percent": -1.56, "mean_tensile_stress_in_plane_GPa": 11.5, "mean_bond_lengths_A": {"Al–N": 1.913}, "band_gap_eV": {"HSE06": 5.08, "HSE06 with spin–orbit coupling": 5.08}, "HSE06_valleys_above_conduction_edge_eV": {"Γ": [0.0], "U": [1.04, 1.04, 1.04], "K": [1.26], "M": [1.55, 1.55, 1.55]}, "r2SCAN_splitting_of_top_two_valence_bands_eV": 0.531, "structure_before_relaxing": {"cell_A": [[3.182, 0.0, 0.0], [-1.591, 2.756, 0.0], [0.0, 0.0, 4.895]], "symbols": ["Al", "N", "Al", "N"], "positions_A": [[0.0, 1.837, 1.224], [0.0, 1.837, 3.059], [1.591, 0.919, 3.671], [1.591, 0.919, 0.612]]}, "structure_after_relaxing": {"cell_A": [[3.182, 0.0, 0.0], [-1.591, 2.756, 0.0], [0.0, 0.0, 4.892]], "symbols": ["Al", "N", "Al", "N"], "positions_A": [[0.0, 1.837, 1.189], [-0.0, 1.837, 3.092], [1.591, 0.919, 3.635], [1.591, 0.919, 0.646]]}}, "second_layer": {"material": "In0.375Al0.625N", "cell": "one special quasirandom structure of 32 atoms, and 12 random cells of 256 for its edges", "unstrained_a_by_Vegards_law_A": 3.267, "mean_strain_in_plane_percent": -2.6, "strain_along_growth_axis_percent": 2.07, "mean_tensile_stress_in_plane_GPa": -9.8, "mean_bond_lengths_A": {"Al–N": 1.901, "In–N": 2.098}, "band_gap_eV": {"HSE06": 2.877, "HSE06 with spin–orbit coupling": 2.882}, "standard_errors_of_the_random_cells_mean_eV": {"valence_edge": 0.026, "conduction_edge": 0.007, "gap": 0.031}, "small_cells_HSE06_valleys_above_its_own_conduction_edge_eV": {"Γ": [0.0], "U": [2.12, 2.1, 2.11], "K": [2.55], "M": [2.95, 2.96, 3.04]}, "small_cells_r2SCAN_splitting_of_top_two_valence_bands_by_strain_and_its_low_symmetry_eV": 0.041, "small_cells_own_highest_level_above_the_valence_edge_eV": 0.135, "structure_before_relaxing": {"cell_A": [[6.364, 0.0, 0.0], [-3.182, 5.511, 0.0], [0.0, 0.0, 10.665]], "symbols": ["In", "N", "Al", "N", "Al", "N", "In", "N", "Al", "N", "In", "N", "Al", "N", "Al", "N", "Al", "N", "Al", "N", "Al", "N", "In", "N", "Al", "N", "Al", "N", "In", "N", "In", "N"], "positions_A": [[0.0, 1.837, 1.333], [0.0, 1.837, 3.333], [1.591, 0.919, 4.0], [1.591, 0.919, 0.667], [0.0, 1.837, 6.666], [0.0, 1.837, 8.666], [1.591, 0.919, 9.332], [1.591, 0.919, 5.999], [-1.591, 4.593, 1.333], [-1.591, 4.593, 3.333], [0.0, 3.674, 4.0], [0.0, 3.674, 0.667], [-1.591, 4.593, 6.666], [-1.591, 4.593, 8.666], [0.0, 3.674, 9.332], [0.0, 3.674, 5.999], [3.182, 1.837, 1.333], [3.182, 1.837, 3.333], [4.773, 0.919, 4.0], [4.773, 0.919, 0.667], [3.182, 1.837, 6.666], [3.182, 1.837, 8.666], [4.773, 0.919, 9.332], [4.773, 0.919, 5.999], [1.591, 4.593, 1.333], [1.591, 4.593, 3.333], [3.182, 3.674, 4.0], [3.182, 3.674, 0.667], [1.591, 4.593, 6.666], [1.591, 4.593, 8.666], [3.182, 3.674, 9.332], [3.182, 3.674, 5.999]]}, "structure_after_relaxing": {"cell_A": [[6.364, 0.0, 0.0], [-3.182, 5.511, 0.0], [0.0, 0.0, 10.716]], "symbols": ["In", "N", "Al", "N", "Al", "N", "In", "N", "Al", "N", "In", "N", "Al", "N", "Al", "N", "Al", "N", "Al", "N", "Al", "N", "In", "N", "Al", "N", "Al", "N", "In", "N", "In", "N"], "positions_A": [[0.008, 1.855, 1.42], [0.012, 1.689, 3.514], [1.591, 0.891, 4.064], [1.73, 0.857, 0.769], [-0.011, 1.829, 6.64], [-0.012, 1.976, 8.561], [1.614, 0.923, 9.341], [1.591, 0.894, 5.998], [-1.586, 4.609, 1.392], [-1.698, 4.679, 3.277], [-0.011, 3.7, 4.064], [-0.028, 3.817, 0.605], [-1.595, 4.57, 6.647], [-1.496, 4.513, 8.54], [-0.036, 3.678, 9.337], [-0.107, 3.606, 6.138], [3.167, 1.819, 1.497], [3.17, 1.823, 3.412], [4.774, 0.91, 4.026], [4.624, 0.866, 0.835], [3.201, 1.847, 6.518], [3.184, 1.871, 8.37], [4.736, 0.965, 9.425], [4.786, 1.03, 5.917], [1.562, 4.599, 1.389], [1.7, 4.663, 3.299], [3.199, 3.689, 3.95], [3.177, 3.654, 0.922], [1.639, 4.585, 6.715], [1.485, 4.517, 8.807], [3.218, 3.635, 9.487], [3.321, 3.622, 5.854]]}}, "superlattice_before_relaxing": {"cell_A": [[6.364, 0.0, 0.0], [-3.182, 5.511, 0.0], [0.0, 0.0, 30.751]], "symbols": ["Al", "N", "Al", "N", "Al", "N", "Al", "N", "Al", "N", "Al", "N", "Al", "N", "Al", "N", "Al", "N", "Al", "N", "Al", "N", "Al", "N", "Al", "N", "Al", "N", "Al", "N", "Al", "N", "Al", "N", "Al", "N", "Al", "N", "Al", "N", "Al", "N", "Al", "N", "Al", "N", "Al", "N", "In", "N", "Al", "N", "Al", "N", "In", "N", "Al", "N", "In", "N", "Al", "N", "Al", "N", "Al", "N", "Al", "N", "Al", "N", "In", "N", "Al", "N", "Al", "N", "In", "N", "In", "N", "In", "N", "Al", "N", "Al", "N", "In", "N", "Al", "N", "Al", "N", "Al", "N", "Al", "N"], "positions_A": [[0.0, 1.837, 1.189], [0.0, 1.837, 3.092], [1.591, 0.919, 3.635], [1.591, 0.919, 0.646], [0.0, 1.837, 6.081], [0.0, 1.837, 7.984], [1.591, 0.919, 8.528], [1.591, 0.919, 5.538], [0.0, 1.837, 10.974], [0.0, 1.837, 12.877], [1.591, 0.919, 13.42], [1.591, 0.919, 10.431], [-1.591, 4.593, 1.189], [-1.591, 4.593, 3.092], [0.0, 3.674, 3.635], [0.0, 3.674, 0.646], [-1.591, 4.593, 6.081], [-1.591, 4.593, 7.984], [0.0, 3.674, 8.528], [0.0, 3.674, 5.538], [-1.591, 4.593, 10.974], [-1.591, 4.593, 12.877], [0.0, 3.674, 13.42], [0.0, 3.674, 10.431], [3.182, 1.837, 1.189], [3.182, 1.837, 3.092], [4.773, 0.919, 3.635], [4.773, 0.919, 0.646], [3.182, 1.837, 6.081], [3.182, 1.837, 7.984], [4.773, 0.919, 8.528], [4.773, 0.919, 5.538], [3.182, 1.837, 10.974], [3.182, 1.837, 12.877], [4.773, 0.919, 13.42], [4.773, 0.919, 10.431], [1.591, 4.593, 1.189], [1.591, 4.593, 3.092], [3.182, 3.674, 3.635], [3.182, 3.674, 0.646], [1.591, 4.593, 6.081], [1.591, 4.593, 7.984], [3.182, 3.674, 8.528], [3.182, 3.674, 5.538], [1.591, 4.593, 10.974], [1.591, 4.593, 12.877], [3.182, 3.674, 13.42], [3.182, 3.674, 10.431], [0.008, 1.855, 16.098], [0.012, 1.689, 18.192], [1.591, 0.891, 18.741], [1.73, 0.857, 15.447], [-0.011, 1.829, 21.318], [-0.012, 1.976, 23.238], [1.614, 0.923, 24.018], [1.591, 0.894, 20.676], [-1.586, 4.609, 16.07], [-1.698, 4.679, 17.954], [-0.011, 3.7, 18.741], [-0.028, 3.817, 15.282], [-1.595, 4.57, 21.324], [-1.496, 4.513, 23.218], [-0.036, 3.678, 24.015], [-0.107, 3.606, 20.815], [3.167, 1.819, 16.175], [3.17, 1.823, 18.09], [4.774, 0.91, 18.703], [4.624, 0.866, 15.513], [3.201, 1.847, 21.196], [3.184, 1.871, 23.047], [4.736, 0.965, 24.103], [4.786, 1.03, 20.594], [1.562, 4.599, 16.066], [1.7, 4.663, 17.976], [3.199, 3.689, 18.627], [3.177, 3.654, 15.6], [1.639, 4.585, 21.392], [1.485, 4.517, 23.484], [3.218, 3.635, 24.165], [3.321, 3.622, 20.532], [0.008, 1.855, 26.813], [0.012, 1.689, 28.907], [1.591, 0.891, 29.457], [1.73, 0.857, 26.162], [-1.586, 4.609, 26.785], [-1.698, 4.679, 28.67], [-0.011, 3.7, 29.456], [-0.028, 3.817, 25.998], [3.167, 1.819, 26.89], [3.17, 1.823, 28.805], [4.774, 0.91, 29.418], [4.624, 0.866, 26.228], [1.562, 4.599, 26.782], [1.7, 4.663, 28.692], [3.199, 3.689, 29.343], [3.177, 3.654, 26.315]]}, "superlattice_after_relaxing": {"cell_A": [[6.364, 0.0, 0.0], [-3.182, 5.511, 0.0], [0.0, 0.0, 30.751]], "symbols": ["Al", "N", "Al", "N", "Al", "N", "Al", "N", "Al", "N", "Al", "N", "Al", "N", "Al", "N", "Al", "N", "Al", "N", "Al", "N", "Al", "N", "Al", "N", "Al", "N", "Al", "N", "Al", "N", "Al", "N", "Al", "N", "Al", "N", "Al", "N", "Al", "N", "Al", "N", "Al", "N", "Al", "N", "In", "N", "Al", "N", "Al", "N", "In", "N", "Al", "N", "In", "N", "Al", "N", "Al", "N", "Al", "N", "Al", "N", "Al", "N", "In", "N", "Al", "N", "Al", "N", "In", "N", "In", "N", "In", "N", "Al", "N", "Al", "N", "In", "N", "Al", "N", "Al", "N", "Al", "N", "Al", "N"], "positions_A": [[-0.015, 1.793, 1.185], [-0.011, 1.805, 3.084], [1.582, 0.909, 3.661], [1.587, 0.888, 0.576], [-0.005, 1.833, 6.119], [-0.0, 1.834, 8.015], [1.588, 0.915, 8.59], [1.589, 0.913, 5.555], [0.004, 1.84, 11.072], [0.008, 1.845, 12.984], [1.627, 0.916, 13.501], [1.592, 0.919, 10.488], [-1.626, 4.585, 1.214], [-1.62, 4.587, 3.102], [-0.01, 3.659, 3.627], [-0.015, 3.663, 0.803], [-1.591, 4.585, 6.119], [-1.589, 4.589, 8.015], [0.0, 3.669, 8.589], [-0.005, 3.665, 5.536], [-1.59, 4.589, 11.05], [-1.588, 4.59, 12.943], [0.011, 3.706, 13.53], [0.005, 3.672, 10.486], [3.168, 1.826, 1.15], [3.172, 1.83, 3.063], [4.763, 0.909, 3.662], [4.747, 0.888, 0.571], [3.177, 1.828, 6.133], [3.181, 1.831, 8.026], [4.776, 0.914, 8.59], [4.764, 0.913, 5.555], [3.188, 1.844, 11.04], [3.193, 1.853, 12.926], [4.758, 0.915, 13.51], [4.781, 0.919, 10.487], [1.597, 4.585, 1.213], [1.599, 4.587, 3.101], [3.172, 3.66, 3.675], [3.167, 3.67, 0.534], [1.581, 4.584, 6.119], [1.588, 4.589, 8.016], [3.182, 3.673, 8.581], [3.177, 3.662, 5.565], [1.6, 4.59, 11.05], [1.608, 4.592, 12.943], [3.191, 3.673, 13.536], [3.186, 3.677, 10.471], [0.021, 1.824, 16.052], [0.028, 1.702, 18.162], [1.61, 0.908, 18.684], [1.744, 0.86, 15.375], [-0.0, 1.843, 21.257], [-0.007, 1.986, 23.204], [1.61, 0.928, 23.986], [1.603, 0.905, 20.64], [-1.584, 4.624, 16.026], [-1.698, 4.695, 17.922], [0.007, 3.72, 18.659], [0.018, 3.831, 15.427], [-1.584, 4.581, 21.27], [-1.492, 4.521, 23.184], [-0.036, 3.684, 23.97], [-0.099, 3.618, 20.761], [3.194, 1.829, 16.062], [3.193, 1.838, 18.022], [4.79, 0.931, 18.659], [4.652, 0.859, 15.39], [3.207, 1.855, 21.16], [3.181, 1.873, 23.025], [4.742, 0.97, 24.054], [4.791, 1.044, 20.566], [1.617, 4.621, 16.042], [1.739, 4.688, 17.956], [3.218, 3.696, 18.588], [3.195, 3.672, 15.458], [1.643, 4.594, 21.335], [1.485, 4.522, 23.45], [3.22, 3.643, 24.119], [3.33, 3.626, 20.507], [-0.013, 1.856, 26.79], [-0.018, 1.691, 28.912], [1.579, 0.893, 29.409], [1.713, 0.858, 26.159], [-1.603, 4.605, 26.761], [-1.723, 4.665, 28.67], [-0.02, 3.706, 29.438], [-0.044, 3.817, 25.981], [3.156, 1.824, 26.856], [3.158, 1.827, 28.792], [4.745, 0.889, 29.397], [4.61, 0.869, 26.201], [1.548, 4.599, 26.736], [1.679, 4.659, 28.657], [3.16, 3.689, 29.332], [3.164, 3.656, 26.289]]}, "run_times": ["r²SCAN+rVV10 relaxation of the 32-atom cell in our DFT code (32 atoms): 16 s on 16 vCPUs (AMD EPYC).", "HSE06 levels of the 32-atom cell in our DFT code (32 atoms): 35 s on 16 vCPUs (Intel Xeon).", "r²SCAN+rVV10 relaxation of a random cell of 256 atoms in our DFT code, 12 runs (256 atoms): 134 to 460 s each on 32 vCPUs (AMD EPYC, Intel Xeon).", "HSE06 levels of a random cell of 256 atoms in our DFT code, 6 runs (256 atoms): 118 to 379 s each on 32 vCPUs (Intel Xeon).", "HSE06 levels of a random cell of 256 atoms in our DFT code, 6 runs (256 atoms): 13 to 16 s each on one H100."]}